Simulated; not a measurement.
{"formula": "BaCaMgP2", "space_group": "Cmc2_1", "property": "band gap", "method": {"name": "HSE06, without phonons or spin–orbit coupling, but for the values that name the coupling", "program": "dft", "known_error": "In our tests on 150 semiconductors to which it gave 1 to 4 eV, HSE06 missed the measured gap by 0.3 eV on average, and was up to about 1 eV too narrow in ionic ones."}, "notes": ["Coordinates of k are in the reciprocal axes of the conventional cell."], "values": {"band_gap_eV": 1.38, "gap_type": "indirect", "valence_top_at": "Γ", "conduction_bottom_at": "zone-boundary point k = (0, 1, 0)", "least_direct_gap_eV": 1.59, "least_direct_gap_at": "zone-boundary point k = (0, 1, 0)", "band_gap_with_spin_orbit_eV": 1.38}, "structure": {"cell": {"a": 4.34, "b": 17.305, "c": 6.976}, "sites": [["Ba", "4a", 0, 0.1988, 0], ["Ca", "4a", 0, 0.0271, 0.2953], ["Mg", "4a", 0, 0.4078, 0.131], ["P", "4a", 0, 0.1617, 0.5381], ["P", "4a", 0, 0.4469, 0.5028]], "relaxed_in": "r²SCAN+rVV10", "starting_structure": "a calculated one from the Open Quantum Materials Database"}, "ground_state": {"method": "r²SCAN+rVV10", "program": "dft", "energy_above_hull_meV_per_atom": 0, "band_gap_eV": 1.04, "magnetic_order": "none"}, "notes_on_the_results": {"notes": ["Spin–orbit coupling doesn't change the gap in r²SCAN on this structure, and so is taken not to change HSE06's."]}, "run_times": {"this_property": ["HSE06 single point with band energies (10 atoms, 72 k-points, bands at 2 k-points): 29 s on 16 vCPUs (AMD EPYC).", "r²SCAN single point, 2 runs (10 atoms): 8 s (40 k-points) and 17 s (162 k-points) on 4 vCPUs (AMD EPYC).", "r²SCAN single point with band energies, 2 runs (10 atoms, 40 k-points): 10 s (bands at 8 k-points) and 21 s (bands at 63 k-points) on 4 vCPUs (AMD EPYC).", "r²SCAN+SOC single point with band energies (10 atoms, 40 k-points, with a search for the band edges over many further k-points): 31 s on 16 vCPUs (AMD EPYC).", "Together these used 20 vCPU-minutes.", "Of these, the runs added for a study of the band edges with spin–orbit coupling (methods run: r²SCAN, r²SCAN+SOC) used 12 vCPU-minutes.", "A calculation may also rest on runs that weren't added for it."]}}